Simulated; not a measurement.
{"formula": "AgAsTeO6", "space_group": "P-31c", "property": "Seebeck coefficient against doping and temperature", "of": {"carriers": "electrons"}, "method": {"name": "Boltzmann equation at a constant relaxation time, on HSE06's bands with spin–orbit coupling, as our own script fitted them to its levels and r²SCAN's", "program": "The DFT code and BoltzTraP2 26.3.1", "known_error": "In our tests on 16 doped crystals with gaps under 1 eV in r²SCAN, it missed 66 measured coefficients by 20 μV/K in the median, and nine in ten by under 70. Our checks add no k-points between the lines that a note describes, so a value can occasionally be off by several times what they show, above all where many bands cross near an edge, as in a supercell."}, "notes": ["Each mass is that of one parabolic band with as many electrons and the same conductivity or Seebeck coefficient.", "The values without an axis are for grains of all orientations side by side.", "While one sign of carrier conducts, the coefficient depends on how the relaxation time changes with energy, and not on its length. The second set of values has scattering in proportion to the density of states, which in doped crystals missed measurements by more, nearly always falling short, and sometimes had the wrong sign.", "The highest power factor is sought among the dopings of 10¹⁷ to 10²¹ per cm³ that give the coefficient the carriers' own sign, and leave the Fermi level within 0.5 eV of the gap.", "Doping only moves the Fermi level in the static crystal's bands, which is crude at 10²¹ per cm³. Phonon drag and polarons are left out, and whether the crystal can be so doped or so heated isn't calculated.", "The remaining notes are on the crystal's structure and ground state.", "r²SCAN puts Cu's and Ag's filled d levels too high, so such a compound's gap is typically 0.8 to 1.5 eV too narrow, and can close."], "caution": "Some of these results are doubtful; see the notes after them.", "structure": {"cell": {"a": 5.023, "c": 10.606}, "sites": [["Ag", "2b", 0, 0, 0], ["As", "2c", "1/3", "2/3", 0.25], ["Te", "2d", "2/3", "1/3", 0.25], ["O", "12i", 0.0135, 0.3848, 0.1504]], "relaxed_in": "r²SCAN", "starting_structure": "a calculated one from the Alexandria database"}, "values": {"net_doping_per_cm3": [1e+18, 1e+19, 1e+20, 1e+21], "seebeck_coefficient_microvolt_per_K": {"300 K": [-365, -179, -52, null], "600 K": [-456, -262, -99, null], "900 K": [-510, -314, -137, null]}, "seebeck_coefficient_with_scattering_by_density_of_states_microvolt_per_K": {"300 K": [-320, -139, -31, null], "600 K": [-408, -216, -64, null], "900 K": [-459, -264, -94, null]}, "seebeck_coefficient_by_axis_microvolt_per_K": {"a": {"300 K": [-365, -179, -52, null], "600 K": [-456, -262, -99, null], "900 K": [-510, -314, -137, null]}, "c": {"300 K": [-365, -178, -52, null], "600 K": [-455, -261, -98, null], "900 K": [-508, -312, -135, null]}}, "conductivity_over_relaxation_time_1e18_per_ohm_m_s": {"300 K": [0.077, 0.76, 7.1, null], "600 K": [0.074, 0.74, 7.0, null], "900 K": [0.072, 0.71, 6.8, null]}, "conductivity_over_relaxation_time_by_axis_1e18_per_ohm_m_s": {"a": {"300 K": [0.087, 0.87, 8.1, null], "600 K": [0.085, 0.84, 8.0, null], "900 K": [0.082, 0.82, 7.8, null]}, "c": {"300 K": [0.055, 0.54, 5.0, null], "600 K": [0.053, 0.53, 4.9, null], "900 K": [0.051, 0.51, 4.8, null]}}, "fermi_level_above_the_conduction_band_bottom_eV": {"300 K": [-0.04, 0.03, 0.2, null], "600 K": [-0.14, -0.01, 0.19, null], "900 K": [-0.27, -0.08, 0.17, null]}, "conductivity_mass_in_electron_masses": {"300 K": [0.37, 0.37, 0.4, null], "600 K": [0.38, 0.38, 0.4, null], "900 K": [0.39, 0.39, 0.41, null]}, "seebeck_mass_in_electron_masses": {"300 K": [0.37, 0.37, 0.38, null], "600 K": [0.37, 0.37, 0.38, null], "900 K": [0.38, 0.38, 0.39, null]}, "highest_power_factor_over_relaxation_time_1e10_W_per_m_K2_s": {"300 K": 2.6, "600 K": 7.1, "900 K": 13}, "doping_at_that_power_factor_per_cm3": {"300 K": 2e+19, "600 K": 6e+19, "900 K": 1e+20}, "seebeck_coefficient_at_that_power_factor_microvolt_per_K": {"300 K": -134, "600 K": -133, "900 K": -134}, "gap_of_these_bands_eV": 2.06}, "ground_state": {"method": "r²SCAN", "program": "dft", "energy_above_hull_meV_per_atom": 0, "magnetic_order": "none"}, "notes_on_the_results": {"notes": ["The bands are r²SCAN's, corrected by a fit to HSE06's own levels at 38 k-points. Near the edges the fit misses a point that is left out of it by about 2 meV, on average.", "The bands have a gap of 2.06 eV, against a gap of 0.81 eV in r²SCAN with spin–orbit coupling.", "Within 0.3 eV of their bottom, the conduction bands have minima at Γ (one valley).", "The sums count the calculated bands' states within 1.2 eV of the band edges, with BoltzTraP2's limit on the Fermi function's argument (fd._FD_XMAX) set to 60. For the second set, our script finds the mean squared velocity at each energy in bins of 0.005 meV, on up to eight randomly shifted k-meshes.", "BoltzTraP2 interpolated the bands from 394 k-points that symmetry leaves distinct, and misses further points near the edges by about 2 meV. The crystal's lattice planes lie up to 10.6 Å apart, so each k-point near a band edge was put on a line of 16 across the zone, at right angles to those planes. As a check, the sums were repeated with lines of half as many, and with a Fourier series that is smoother from one line to the next, each time with other random shifts. That changes the given tables of Seebeck coefficients and conductivities by 2% or less, with a coefficient's size taken as at least 86 μV/K and at most 500.", "A null Seebeck coefficient at one doping is where the Fermi level would lie over 0.5 eV beyond the gap, which wasn't calculated."]}, "run_times": {"this_property": ["r²SCAN+SOC single point with band energies, 6 runs (18 atoms, 108 k-points): from 13 s (bands at 6 k-points) to 32 s (bands at 69 k-points) on 16 vCPUs, summing to 2.1 min.", "Gaussian-process model of a hybrid's correction to the bands, 3 runs: 1 to 2 s each on 4 vCPUs (AMD EPYC), summing to 4 s.", "HSE06+SOC single point with band energies, 5 runs (18 atoms, 32 k-points, bands at 6 k-points, light settings): 79 s to 1.8 min each on 32 vCPUs (AMD EPYC), summing to 8.0 min.", "r²SCAN+SOC single point with band energies, 3 runs (18 atoms, 108 k-points): from 29 s (bands at 77 k-points) to 2.1 min (bands at 78 k-points) on 16 vCPUs (Intel Xeon), summing to 4.5 min.", "BoltzTraP2, band interpolation and Boltzmann transport, 3 runs (18 atoms, 8 bands): from 12 s to 21 s (both of those: 394 irreducible k-points) on 4 vCPUs (AMD EPYC), summing to 48 s.", "BoltzTraP2, band interpolation and search for valleys (18 atoms, 8 bands, 167 irreducible k-points): 3 s on 4 vCPUs (AMD EPYC).", "Together these used 6.1 vCPU-hours."]}}